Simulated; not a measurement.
{"formula": "SrIn4", "space_group": "C2/m", "property": "electron–phonon coupling and superconductivity", "method": {"name": "An attempt at harmonic phonons and their coupling to the electrons by linear response in r²SCAN, without spin–orbit coupling", "program": "dft", "known_error": "In our tests, several metals that have been made had an imaginary phonon in PBEsol, and of the 48 that didn't, three had one in r²SCAN."}, "structure": {"cell": {"a": 12.348, "b": 5.134, "c": 9.956, "beta": 115.39}, "sites": [["Sr", "4i", 0.1597, 0, 0.2143], ["In", "4i", 0.1479, 0, 0.562], ["In", "4i", 0.1648, 0, 0.8656], ["In", "4i", 0.4273, 0, 0.5918], ["In", "4i", 0.4306, 0, 0.0852]], "relaxed_in": "r²SCAN", "starting_structure": "a calculated one from the Materials Project"}, "values": {"electron_phonon_coupling_lambda": null, "superconducting_temperature_K": null}, "ground_state": {"method": "r²SCAN", "program": "dft", "energy_above_hull_meV_per_atom": 0, "magnetic_order": "none"}, "notes_on_the_results": {"notes": ["No value is given. In r²SCAN it has an imaginary harmonic phonon, of 1.6i meV at Γ, which is small enough to be an error of the meshes or the functional. In that phonon, In has 100% of the atoms' mean square displacement. That displacement is 100% along b. Of the mean square motion between In and its nearest neighbours (In), 1% is along the bonds and the rest across them. No larger mesh was tried, by our limits on a calculation's memory and time. For the linear response, the crystal was first relaxed again in r²SCAN, where its volume is 0.2% smaller."]}, "run_times": {"this_property": ["r²SCAN single point (10 atoms, 30 k-points): 11 s on 4 vCPUs (Intel Xeon).", "r²SCAN single point (10 atoms, 375 k-points): 17 s on 16 vCPUs (Intel Xeon).", "r²SCAN relaxation (10 atoms, 144 k-points, 7 steps): 14 s on 16 vCPUs (AMD EPYC).", "r²SCAN DFPT electron–phonon coupling with its ground state, Boltzmann resistivity and Eliashberg equations, completed despite an imaginary phonon (10 atoms, 243 k-points, 9-point q-mesh, 4,608-point fine k- and q-mesh): 50 min on 60 vCPUs (Intel Xeon).", "Together these used 50 vCPU-hours."]}}